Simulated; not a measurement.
{"formula": "PdPt5Cu4", "space_group": "P4/mmm", "property": "orbital make-up of the electronic states", "method": {"name": "r²SCAN, with Löwdin's projections of the states", "program": "our DFT code", "known_error": "In our tests on 61 crystals, our DFT code and VASP agreed within 0.05 eV on a centre and 1 point on a share nine times in ten, but another choice of orbitals often changes a share by 10 to 60% of itself, and typically moves a centre by 0.1 eV, or by 0.3 for an early metal's d and 0.7 for a metal's p."}, "notes": ["Our DFT code projects the states on free atoms' orbitals, made orthogonal by Löwdin's method, and our own script averages over energy, so counts and shares are approximate.", "A shell's centre is the mean energy of the middle 80% of its filled states, over all its element's atoms, and its marks are the means around their 10% and 90% points. Its count includes its share of the bonds, so a formally empty shell has one too.", "Energies are from the Fermi level, and states are counted down to −12 eV. A shell may have gaps between its marks, so its centre is a mean and needn't be a level. Weight in a distant band can pull a mark far out, and the centre too.", "Densities of states are of both spins, and are converged to about 5%, except beside narrow peaks and in dips. Those at the Fermi level are averaged over about 0.1 eV, so beside a steep edge they take in its tail.", "The rest of the states lies in shells that aren't named, such as most elements' outer s, or in no orbital, as between the atoms. Most metals' empty p shells aren't projected on, so their neighbours' counts and shares take in part of that weight.", "These states are calculated without spin–orbit coupling, which would split Pt 5d."], "caution": "The crystal's structure or ground state is in some doubt; see the notes after the results.", "structure": {"cell": {"a": 2.743, "c": 18.333}, "sites": [["Pd", "1a", 0, 0, 0], ["Pt", "1d", 0.5, 0.5, 0.5], ["Pt", "2h", 0.5, 0.5, 0.1095], ["Pt", "2h", 0.5, 0.5, 0.3047], ["Cu", "2g", 0, 0, 0.2071], ["Cu", "2g", 0, 0, 0.4024]], "relaxed_in": "r²SCAN", "starting_structure": "a calculated one from the Alexandria database"}, "values": {"filled_shells": {"Pd 4d": {"electrons_per_atom": 9.2, "centre_eV": -2.74, "lower_mark_eV": -5.2, "upper_mark_eV": -0.5}, "Pt 5d": {"electrons_per_atom": 9.1, "centre_eV": -3.02, "lower_mark_eV": -5.4, "upper_mark_eV": -0.5}, "Cu 3d": {"electrons_per_atom": 9.7, "centre_eV": -2.36, "lower_mark_eV": -4.3, "upper_mark_eV": -0.9}}, "states_at_the_fermi_level_per_eV_per_atom": 1.06, "mean_states_per_eV_per_atom_in_ranges_from_the_fermi_level": {"−1.5 to 0 eV": 1.69, "−0.3 to 0 eV": 1.52, "0 to 0.3 eV": 0.64, "0 to 1.5 eV": 0.36}, "shares_at_the_fermi_level_percent": {"Pt 5d": 55, "Cu 3d": 18, "Pd 4d": 17, "the rest": 10}, "states_at_the_fermi_level_per_eV_per_atom_of_its_element": {"Pd 4d": 1.76, "Pt 5d": 1.16, "Cu 3d": 0.49}}, "ground_state": {"method": "r²SCAN", "program": "our DFT code", "energy_above_hull_meV_per_atom": 30, "magnetic_order": "ferromagnetic", "kind_of_order_is_decided_in_this_method": false}, "notes_on_the_results": {"notes": ["Within 1.5 eV of the Fermi level the density of states, per eV and atom and averaged over about 0.1 eV, is highest (2.29) at −1.40 eV. Within 1.5 eV of the Fermi level it is lowest (0.21) at the upper end of that range.", "The remaining notes are on the crystal's structure and ground state.", "The magnetic order is undecided, since the lowest states are too close to rank with confidence. DFT often gives a metal weak moments that the real one lacks, so this one's may not be real."]}, "run_times": {"this_property": ["Our DFT code, r²SCAN single point with density of states, 2 runs (10 atoms, 2,304-point k-mesh for the density of states, spin-polarised): 35 s (507 k-points) and 52 s (1,083 k-points) on 16 vCPUs (AMD EPYC)."]}}